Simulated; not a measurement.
{"formula": "TlTiO(PO4)", "space_group": "Pna2_1", "property": "band gap under pressure", "method": {"name": "r²SCAN, from cells of slightly less and more volume with the shape and atoms relaxed, at 0 K", "program": "dft", "known_error": "In our tests of r²SCAN on nine mostly stiff crystals without moments, the gap's dE/d ln V was on average 1.0 eV from the measured one and its dE/dP 7 meV per GPa, though a soft crystal's error per GPa can be many times that."}, "notes": ["The slopes leave out spin–orbit coupling, which can change them.", "The remaining notes are on the crystal's structure and ground state.", "In a wide-gap oxide of Ti, V, Nb, Ta, Mo or W, the gap in r²SCAN is typically 0 to 15% below the measured edge of absorption, by our tests."], "caution": "Some of these results are doubtful; see the notes after them.", "structure": {"cell": {"a": 12.955, "b": 6.502, "c": 10.562}, "sites": [["Tl", "4a", 0.1026, 0.1925, 0], ["Tl", "4a", 0.1171, 0.788, 0.2446], ["Ti", "4a", 0.1298, 0.4997, 0.5689], ["Ti", "4a", 0.2448, 0.7643, 0.8199], ["P", "4a", 0.0016, 0.3369, 0.3135], ["P", "4a", 0.1815, 0.005, 0.5618], ["O", "4a", 0.0123, 0.5404, 0.6891], ["O", "4a", 0.0139, 0.4852, 0.425], ["O", "4a", 0.0937, 0.8026, 0.8343], ["O", "4a", 0.0999, 0.2056, 0.2969], ["O", "4a", 0.1146, 0.195, 0.5884], ["O", "4a", 0.1158, 0.8146, 0.5317], ["O", "4a", 0.2228, 0.4635, 0.4332], ["O", "4a", 0.2222, 0.5505, 0.6878], ["O", "4a", 0.2488, 0.4626, 0.1775], ["O", "4a", 0.2457, 0.5456, 0.9482]], "relaxed_in": "r²SCAN", "starting_structure": "a measured one from the Crystallography Open Database"}, "values": {"gap_slope_with_pressure_meV_per_GPa": null, "gap_slope_with_log_volume_eV": null, "least_direct_gap_slope_with_log_volume_eV": 3.94, "hydrostatic_bulk_modulus_GPa": 89.7}, "ground_state": {"method": "r²SCAN", "program": "dft", "energy_above_hull_meV_per_atom": 0, "band_gap_eV": 3.02, "band_gap_with_spin_orbit_eV": 3.0, "magnetic_order": "none"}, "notes_on_the_results": {"notes": ["With 2% less and more volume (steps of 0.02 in ln V), and the shape and atoms relaxed, the pressure changes by +1.88 and −1.71 GPa, which is a bulk modulus of 89.7 GPa. Each 1% of volume changes a by 0.36%, b by 0.35% and c by 0.29%.", "The r²SCAN gap changes by −66 meV when squeezed and by +53 meV when stretched. Those make no single slope. The squeezed side alone gives a dE/d ln V of 3.32 eV and the stretched side 2.63, and neither counts as a result.", "The least direct gap changes by −83 meV when squeezed and by +75 meV when stretched, so its dE/d ln V is 3.94 eV and its dE/dP is −43.9 meV per GPa."]}, "run_times": {"this_property": ["r²SCAN relaxation in a fixed cell, 6 runs (64 atoms, 54 k-points): from 73 s (1 step) to 6.4 min (8 steps) on 16 vCPUs (Intel Xeon), summing to 18 min.", "r²SCAN single point with band energies, 3 runs (64 atoms, 12 k-points, bands at 21 k-points): 39 to 49 s each on 16 vCPUs (Intel Xeon), summing to 2.2 min.", "Together these used 5.3 vCPU-hours."]}}